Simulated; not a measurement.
{"formula": "Y4SiTe3", "space_group": "Cmmm", "property": "relaxed structure and formation energy", "method": {"name": "r²SCAN+rVV10", "program": "dft", "known_error": "On compounds with a large volume per atom in our tests, it missed measured formation enthalpies by 0.06 eV per atom and volumes by 1.7% on average. Its competing phases and elements may have used any of our builds. Put on one zero, their energies agreed within 0.13 meV per atom in nine of ten, but about one magnetic run in fifty ended in another state."}, "notes": ["A learned potential took the relaxation's first steps, and DFT finished it. No distortion of lower symmetry was looked for, except any that an order of spins or orbitals brings, so the crystal may be unstable against one.", "The values with spin–orbit coupling rest on a further run, with no atom moved. All the others leave it out.", "The hull is built from a list of measured and predicted phases of these elements, in the same method. Most of those were relaxed by a learned potential and then loosely by DFT, which in a few left the potential's cell as it was.", "In our tests the cohesive energies of 22 transition metals missed by 0.4 eV per atom on average, and a compound carries its elements' errors in proportion.", "The states at the Fermi level are averaged over about 0.1 eV.", "A label such as Y1 counts that element's sites, in the structure's order.", "The formation energy is relative to hcp Y (ferromagnetic in r²SCAN+rVV10, unlike the real metal; the moments lower that metal by about 40 meV per Y atom), diamond Si and trigonal Te."], "structure": {"cell": {"a": 8.686, "b": 12.165, "c": 4.261}, "sites": [["Y", "4g", 0.2777, 0, 0], ["Y", "4j", 0, 0.2675, 0.5], ["Si", "2c", 0.5, 0, 0.5], ["Te", "2d", 0, 0, 0.5], ["Te", "4e", 0.25, 0.25, 0]], "relaxed_in": "r²SCAN+rVV10", "before_relaxation": {"source": "a calculated one from the Alexandria database", "space_group": "Cmmm", "cell": {"a": 8.734, "b": 12.243, "c": 4.277}, "sites": [["Y", "4g", 0.2789, 0, 0], ["Y", "4j", 0, 0.2686, 0.5], ["Si", "2c", 0.5, 0, 0.5], ["Te", "2d", 0, 0, 0.5], ["Te", "4e", 0.25, 0.25, 0]]}}, "values": {"formation_energy_eV_per_atom": -1.49, "energy_above_hull_meV_per_atom": 9, "cohesive_energy_eV_per_atom": 5.2, "band_gap_eV": 0.0, "states_at_fermi_level_per_eV_per_atom": 0.39, "unenhanced_sommerfeld_coefficient_mJ_per_K2_per_mol_of_atoms": 0.91, "density_g_per_cm3": 5.65, "volume_Å3_per_atom": 28.14, "magnetic_order": "none", "formation_energy_with_spin_orbit_eV_per_atom": -1.484, "band_gap_with_spin_orbit_eV": 0.0, "states_at_fermi_level_with_spin_orbit_per_eV_per_atom": 0.39, "dimensions_of_bonding": 3, "is_polar": false, "nearest_neighbours_Å": {"Y–Si": 2.83, "Y–Te": 3.05}, "neighbours": {"Y1": "2 Si at 2.88 Å and 4 Te (2 at 3.05 and 2 at 3.22 Å)", "Y2": "1 Si at 2.83 Å and 5 Te (4 at 3.05 and 1 at 3.25 Å)", "Si": "6 Y (2 at 2.83 and 4 at 2.88 Å) [octahedron, angles 84 to 96°]", "Te1": "6 Y (4 at 3.22 and 2 at 3.25 Å)", "Te2": "6 Y at 3.05 Å"}, "shortest_distances_of_other_pairs_Å": {"Y–Y": 3.86}, "lowest_mixture_of_other_formulas": [{"formula": "Y6SiTe5", "space_group": "C2/m", "share_of_atoms": 0.5, "formation_energy_eV_per_atom": -1.538, "structure_is_from": "Alexandria"}, {"formula": "Y3SiTe2", "space_group": "Fddd", "share_of_atoms": 0.5, "formation_energy_eV_per_atom": -1.46, "structure_is_by_analogy": true}], "energy_above_that_mixture_meV_per_atom": 9}, "notes_on_the_results": {"notes": ["Through its 4 Te, Y1 shares edges with 5 Y, and corners with 10 Y (Y–Te–Y 83 to 180°). Through its 5 Te, Y2 shares edges with 8 Y, and corners with 9 Y (Y–Te–Y 83 to 180°). That count leaves out Si.", "Another structure of this formula, one built by analogy with a form of Sc₄SiTe₃, in space group P2/c, lies 7 meV per atom below the crystal. That structure has a formation energy of −1.498 eV per atom and 28.2 Å³ per atom, and is listed with 16 atoms in its primitive cell. On its own mesh of k-points, that structure's gap is zero in r²SCAN+rVV10.", "The relaxed crystal is itself among the listed phases, one from Alexandria.", "No lower state came from starting with parallel spins."]}, "run_times": {"relaxation_and_ground_state": ["The learned potential PET-MAD, first guess at the structure, which DFT may not use (8 atoms): 10 s on 4 vCPUs (Intel Xeon).", "r²SCAN+rVV10 single point, 5 runs (8 atoms): from 8 s (128 k-points, light settings) to 18 s (384 k-points) on 4 vCPUs (AMD EPYC), summing to 71 s.", "r²SCAN+rVV10 relaxation (8 atoms, 180 k-points, 5 steps): 11 s on 16 vCPUs (AMD EPYC).", "r²SCAN+rVV10 single point with band energies (8 atoms, 224 k-points, bands at 168 k-points): 10 s on 16 vCPUs (AMD EPYC).", "r²SCAN+rVV10 single point with density of states (8 atoms, 105 k-points, 840-point k-mesh for the density of states): 9 s on 16 vCPUs (AMD EPYC).", "r²SCAN+rVV10+SOC single point with density of states (8 atoms, 105 k-points, 840-point k-mesh for the density of states): 27 s on 16 vCPUs (AMD EPYC).", "Together these used 21 vCPU-minutes."]}}